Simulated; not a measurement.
{"formula": "Ba3ScTa2O9", "space_group": "P-3m1", "property": "plasma frequency and Fermi velocity", "method": {"name": "r²SCAN", "program": "The DFT code and BoltzTraP2 26.3.1", "known_error": "In our tests on 28 metals, its plasma frequencies missed the measured ones by 13% in the median and were mostly too high, most of all in the magnets Fe and FeSn, at 1.7 and 2.6 times the measured."}, "notes": ["BoltzTraP2 interpolated the bands from 306 irreducible k-points. The sums over the Fermi surface are at 300 K, without spin–orbit coupling. The plasma frequency is Drude's, unscreened. All electrons are taken to have one mean free path λ, which isn't calculated. Correlations that make electrons heavier are left out."], "values": {"plasma_frequency_eV": 2.93, "rms_fermi_velocity_1e5_m_per_s": 4.67, "resistivity_times_mean_free_path_1e-16_ohm_m2": 26.8, "lowest_plasma_frequency_eV": 2.88, "highest_plasma_frequency_eV": 2.95, "resistivity_times_mean_free_path_along_best_axis_1e-16_ohm_m2": 26.6, "resistivity_times_mean_free_path_along_worst_axis_1e-16_ohm_m2": 27.3}, "structure": {"cell": {"a": 5.815, "c": 7.121}, "sites": [["Ba", "1a", 0, 0, 0], ["Ba", "2d", "1/3", "2/3", 0.3368], ["Sc", "1b", 0, 0, 0.5], ["Ta", "2d", "1/3", "2/3", 0.8311], ["O", "3e", 0.5, 0, 0], ["O", "6i", 0.1714, 0.8286, 0.6741]], "relaxed_in": "r²SCAN", "starting_structure": "a calculated one from the Alexandria database"}, "ground_state": {"method": "r²SCAN", "program": "dft", "energy_above_hull_meV_per_atom": 16, "magnetic_order": "none"}, "notes_on_the_results": {"notes": ["The plasma frequency is 2.95 eV in the ab plane and 2.88 along c, with a root mean square of 2.93. On their own k-mesh, these sums have 0.21 states per eV and atom at the Fermi level.", "The resistivity times λ is 26.6 × 10⁻¹⁶ Ω m² in the ab plane and 27.3 along c, with a harmonic mean of 26.8.", "The remaining notes are on the crystal's structure and ground state.", "The ground state's Fermi level lies about 0.5 eV above a gap of about 3.5 eV, with 1 electron between them for every 15 atoms."]}, "run_times": {"this_property": ["r²SCAN single point with band energies, 5 runs (15 atoms, 288 k-points): from 11 s (bands at 101 k-points) to 21 s (bands at 320 k-points) on 16 vCPUs (AMD EPYC), summing to 80 s.", "BoltzTraP2, band interpolation and Boltzmann transport, 3 runs (15 atoms, 3 bands): from 2 s (101 irreducible k-points) to 3 s (306 irreducible k-points) on 4 vCPUs (AMD EPYC), summing to 8 s.", "Together these used 22 vCPU-minutes."]}}